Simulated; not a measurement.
{"case": "H as an interstitial at the interface of Ti₅Si₃(0001) on Si(111)", "method": "The results below are calculated by density functional theory, and not measured. Each follows the name of its functional. The learned potential PET-MAD relaxed 304 starting structures. From its lowest, the roomiest holes and displacements of the best, r²SCAN in our DFT code (PAW, 500 eV, Gaussian smearing of 0.1 eV) relaxed 28 to 0.02 eV/Å on a shifted 3×3 k-mesh, and gave the listed sites' values on 6×6. The slab has a dipole correction. Its two ends are held, at the distance that PET-MAD's relaxation or else the clean cell gave, unless r²SCAN's stress across it was over 0.3 GPa and so reset that. HSE06, also in our DFT code, ran on the whole cell at r²SCAN's structures. Its value is its difference from r²SCAN on 4×4, added to r²SCAN's. Taking that on 3×3 instead moves the energies and shifts that are given by up to 0.01 eV. For 3 of HSE06's sites our DFT code warned that a state with a gap or unpaired electrons might lie lower, which wasn't pursued. Band edges are the bulk crystal's in the same functional, placed in the cell by the potential at its atoms. For the lower density, only each region's lowest site, and any undistorted rival of a distorted one, were relaxed again by r²SCAN in a wider cell, with spin where they had it and values on 3×3. The meshes leave a change of under about 0.03 eV between the densities unresolved. A site has spin only where a moment is given. Nothing has spin–orbit coupling.", "check_against_measurements": "This method failed its check against measurements: r²SCAN missed 14 segregation and partition energies at silicides and germanides by 0.46 eV (root mean square), against 0.28 eV for guessing zero, though nearly all of those rest on one study each and about half weren't at equilibrium. Its shifts at the lowest site missed 22 measured changes in the effective barrier, mostly at unknown densities of dopant, by 0.26 eV, against 0.29 eV for guessing no change, and had the right sign for only 11 of the 15 that were 0.1 eV or more. No measurement tested the segregation energy from the semiconductor's interior, which site is lowest, the barriers themselves, or any value in HSE06 or at the lower density.", "numerical_checks": "In 24 cases at contacts, r²SCAN single points in VASP came within 0.08 eV of our DFT code's for one segregation energy each and any shift, and a finer k-mesh moved those by up to 0.04 eV. A longer search found no lower site for that energy but for a form of Se in Si that only a dense sheet can take. A slab thinner by a fifth moved four dopants' energies at one contact by up to 0.07 eV from the semiconductor's interior and 0.13 eV from the metal's.", "limits": "This is one ordered interface at 0 K, with one dopant atom in each cell. It has no steps, dislocations, vacancies, clusters or second phases, which can dominate a real sample, and nothing tests whether so much of the dopant would dissolve.", "interface": "Calculated figures here are r²SCAN's, unless another method is named. Ti₅Si₃ (Mn₅Si₃ type, space group P6_3/mcm, with a = 7.45 and c = 5.11 Å before straining) is laid with its (0001) face on Si(111), and its [1 −1 0 0] direction along the semiconductor's [1 1 −2]. The semiconductor has r²SCAN's own lattice, and the contact is strained to fit it, by +3.4% both along that direction and across it. That leaves it under a mean tension of 7.8 GPa, which a relaxed film lacks. That stress lowers a dopant's energy inside the contact by about 0.24 eV for each 5 Å³ that it adds, and does the opposite for one that shrinks the crystal. This orientation was picked because it fits a small cell, and needn't be the one in which a real film grows. The Si ends in a plane of 3 Si (a whole one has 4). The next plane has 3 Ti and 3 Si, and the one over it 2 Ti and 1 Si. At the interface, 1 Si lies off the contact's own sites, and is counted with it. The bonds from the semiconductor to the contact, up to 1.2 times the sum of the covalent radii, are 12 Si–Ti of 2.56 to 3.01 Å and 3 Si–Si of 2.37 to 2.53 Å. The slab has 29 Å of the semiconductor under 16 Å of the contact. The contact's far face is held on the strained crystal's sites, and is bare. The clean slab is calculated without spin, though r²SCAN would give the contact moments of up to 0.5 μB an atom. Hydrogen closes every bond of the semiconductor's far face. The learned potential PET-MAD searched over where each crystal ends and how the two lie, with single atoms of Ti and Si added or removed, and r²SCAN relaxed 10 of its lowest structures. The lowest of those was taken. Short anneals with that potential then found no lower arrangement of the same atoms. The search may have missed a lower structure, and kept only abrupt ones, so any mixing or further reaction of the two crystals is left out. The structure wasn't compared with a measured one.", "definitions": "The segregation energy is that of the cell with H on the lowest site found at the interface, less that with it on the lowest found in one side's interior, both as an interstitial. It is negative where the dopant prefers the interface, which reaches from about 2.7 Å under the boundary to 4.1 Å over it. The boundary is the height at which Si, below, meets Ti₅Si₃. The energies in sites count from that lowest site at the interface. Every cell is neutral and has one dopant, so in an interior too the dopants form a sheet. Its carriers can pass to the other side, 1 to 2 nm away, so that reference isn't a bulk crystal's at a set Fermi level. The shift is the doped cell's barrier for electrons less the clean cell's, from the electrostatic potential at the deep atoms of each side, so that it includes any band bending in the first 1 to 2 nm. The barrier for holes changes by as much the other way. A barrier lies between the Fermi level and a band edge of bulk Si, and is negative where the Fermi level is in that band. H was also tried in place of Si or Ti, with DFT only where the potential put that near the lowest. Sites that replace different atoms are compared at the chemical potentials that the crystals Si and Ti₅Si₃ set.", "warnings": ["In r²SCAN the fit leaves Ti₅Si₃ under a mean tension of 7.8 GPa, which can move a misfitting dopant's energy there by tenths of an eV from a relaxed film's."], "dopant_density_in_1e14_per_cm2": 1.95, "segregation_energy_eV": {"from the interior of Si": {"r2SCAN": -1.68, "HSE06": -1.8}, "from the interior of Ti₅Si₃": {"r2SCAN": 0.53, "HSE06": 0.53}}, "electron_barrier_shift_eV": {"r2SCAN": -0.04, "HSE06": -0.07}, "lowest_site_at_the_interface": {"relaxed_in": "r2SCAN", "place": "the interface", "sort": "as an interstitial", "height_over_the_boundary_A": -1.3, "neighbours": "1 Si at 1.73 Å and 1 Ti at 1.85 Å"}, "partition_energy_eV": {"inside Ti₅Si₃ less inside Si": {"r2SCAN": -2.22, "HSE06": -2.34}}, "barriers_eV": {"r2SCAN": {"clean": {"for electrons": 0.5, "for holes": 0.28}, "doped": {"for electrons": 0.46, "for holes": 0.32}}, "HSE06": {"clean": {"for electrons": 0.67, "for holes": 0.49}, "doped": {"for electrons": 0.6, "for holes": 0.56}}}, "at_a_lower_density_in_r2SCAN": {"dopant_density_in_1e14_per_cm2": 0.49, "segregation_energy_eV": {"from the interior of Si": -1.64, "from the interior of Ti₅Si₃": 0.55}, "electron_barrier_shift_eV": -0.01, "neighbours_at_the_interface": "1 Si at 1.79 Å and 1 Ti at 1.84 Å"}, "sites": [{"relaxed_in": "r2SCAN", "place": "the interior of Si", "sort": "as an interstitial", "height_over_the_boundary_A": -15.2, "neighbours": "2 Si at 1.62 to 1.63 Å", "counts_as_the_interface": false, "energy_eV": {"r2SCAN": 1.68, "HSE06": 1.8}, "raises_the_upper_ends_levels_against_the_lowers_by_eV": {"r2SCAN": 0.47}}, {"relaxed_in": "r2SCAN", "place": "the interior of Si", "sort": "as an interstitial", "height_over_the_boundary_A": -13.6, "neighbours": "2 Si at 1.59 Å", "counts_as_the_interface": false, "energy_eV": {"r2SCAN": 1.73}, "raises_the_upper_ends_levels_against_the_lowers_by_eV": {"r2SCAN": 0.54}}, {"relaxed_in": "r2SCAN", "place": "the interface", "sort": "as an interstitial", "height_over_the_boundary_A": -1.5, "neighbours": "2 Si at 1.63 to 1.64 Å", "counts_as_the_interface": true, "energy_eV": {"r2SCAN": 0.57}, "electron_barrier_shift_eV": {"r2SCAN": -0.05}}, {"relaxed_in": "r2SCAN", "place": "the interface", "sort": "as an interstitial", "height_over_the_boundary_A": -1.3, "neighbours": "1 Si at 1.73 Å and 1 Ti at 1.85 Å", "counts_as_the_interface": true, "energy_eV": {"r2SCAN": 0.0, "HSE06": 0.0}, "electron_barrier_shift_eV": {"r2SCAN": -0.04, "HSE06": -0.07}}, {"relaxed_in": "r2SCAN", "place": "the interface", "sort": "as an interstitial", "height_over_the_boundary_A": 4.6, "neighbours": "3 Ti at 1.85 to 1.87 Å", "counts_as_the_interface": true, "energy_eV": {"r2SCAN": 0.27}, "electron_barrier_shift_eV": {"r2SCAN": 0.0}}, {"relaxed_in": "r2SCAN", "place": "the interface", "sort": "as an interstitial", "height_over_the_boundary_A": 4.7, "neighbours": "3 Ti at 1.85 to 1.86 Å", "counts_as_the_interface": true, "energy_eV": {"r2SCAN": 0.23}, "electron_barrier_shift_eV": {"r2SCAN": 0.01}}, {"relaxed_in": "r2SCAN", "place": "the interior of Ti₅Si₃", "sort": "as an interstitial", "height_over_the_boundary_A": 7.2, "neighbours": "6 Ti at 2.30 to 2.34 Å", "counts_as_the_interface": false, "energy_eV": {"r2SCAN": -0.51}}, {"relaxed_in": "r2SCAN", "place": "the interior of Ti₅Si₃", "sort": "as an interstitial", "height_over_the_boundary_A": 9.8, "neighbours": "6 Ti at 2.30 to 2.33 Å", "counts_as_the_interface": false, "energy_eV": {"r2SCAN": -0.53, "HSE06": -0.53}}], "change_in_an_electrons_potential_energy": {"about": "In r²SCAN, with the dopant on that lowest site: the median over the other atoms in slices of 4 Å, against the deep atoms of Si.", "height_over_the_boundary_A": [-29, -26, -22, -18, -14, -10, -6, -2, 2, 6, 10, 14, 16], "eV": [0.0, 0.0, 0.0, 0.0, 0.0, 0.0, -0.01, -0.01, 0.05, 0.04, 0.04, 0.04, 0.04]}, "structures": {"about": "Cartesian positions in Å, both relaxed in r²SCAN. The doped one has the lowest site at the interface, and began from PET-MAD's relaxed structure. Atoms count from 1.", "cell": [[7.6993, 0.0, 0.0], [-3.8496, 6.6678, 0.0], [0.0, 0.0, 60.2608]], "boundary_z": 37.68, "held_atoms": [1, 2, 8, 9, 15, 16, 22, 23, 29, 30, 31, 32, 131, 132, 133, 134, 135, 136, 137, 138], "clean": ["Si -1.913 3.333 7.995", "Si 0.012 4.444 8.754", "Si 0.012 4.442 11.109", "Si 1.936 5.553 11.896", "Si 1.936 5.551 14.253", "Si -3.838 6.663 15.038", "Si -3.838 6.661 17.394", "Si -3.838 6.667 7.996", "Si 1.937 1.110 8.755", "Si 1.937 1.108 11.110", "Si 3.861 2.219 11.897", "Si 3.862 2.217 14.255", "Si -1.913 3.329 15.040", "Si -1.913 3.328 17.397", "Si 1.937 3.333 7.995", "Si 3.862 4.444 8.755", "Si 3.862 4.442 11.110", "Si -1.913 5.553 11.896", "Si -1.913 5.551 14.253", "Si 0.011 6.662 15.040", "Si 0.011 6.661 17.398", "Si 0.012 6.667 7.995", "Si 5.786 1.110 8.755", "Si 5.787 1.108 11.110", "Si 0.012 2.219 11.896", "Si 0.012 2.218 14.253", "Si 1.936 3.329 15.040", "Si 1.936 3.328 17.397", "H -1.914 3.333 6.500", "H -3.838 6.666 6.501", "H 1.938 3.333 6.500", "H 3.862 0.000 6.500", "Si 1.935 1.105 18.182", "Si 1.934 1.103 20.539", "Si 3.861 2.214 21.319", "Si 3.861 2.211 23.674", "Si -1.919 3.324 24.467", "Si -1.922 3.321 26.823", "Si 0.011 4.428 27.583", "Si 0.011 4.418 29.929", "Si 1.910 5.543 30.739", "Si 0.011 4.438 18.187", "Si 0.011 4.437 20.546", "Si 1.938 5.550 21.328", "Si 1.939 5.548 23.686", "Si -3.839 6.658 24.489", "Si -3.838 6.657 26.855", "Si 1.947 1.107 27.620", "Si 1.957 1.110 29.981", "Si 3.867 2.212 30.849", "Si 5.787 1.104 18.181", "Si 5.787 1.103 20.538", "Si 0.010 2.213 21.331", "Si 0.010 2.210 23.690", "Si 1.939 3.323 24.463", "Si 1.942 3.321 26.817", "Si 3.857 4.427 27.634", "Si 3.855 4.422 30.001", "Si -1.897 5.542 30.714", "Si 3.861 4.439 18.181", "Si 3.861 4.437 20.538", "Si -1.916 5.549 21.328", "Si -1.918 5.548 23.686", "Si 0.010 6.658 24.463", "Si 0.010 6.656 26.818", "Si 5.773 1.104 27.618", "Si 5.765 1.103 29.977", "Si 0.007 2.201 30.727", "Si 1.878 5.535 33.091", "Si 3.869 6.615 33.716", "Si 3.847 6.447 36.024", "Si 1.733 1.111 37.039", "Si 3.878 2.238 33.247", "Si -1.846 3.363 33.961", "Si -1.551 3.440 36.352", "Si -0.151 6.390 36.385", "Si -1.858 5.531 33.056", "Si 3.844 -0.011 33.999", "Si 5.790 1.057 36.648", "Si 0.009 2.220 33.074", "Si 1.893 3.337 33.921", "Si 1.706 3.359 36.288", "Si 3.929 4.154 36.874", "Ti 1.299 1.754 39.672", "Ti 5.017 3.960 39.640", "Ti 0.149 4.449 38.188", "Ti 6.133 1.225 41.178", "Ti -0.668 6.205 41.246", "Ti 2.320 4.495 41.277", "Si -1.083 2.188 38.733", "Si -1.732 6.134 38.918", "Si 2.591 3.771 38.798", "Si -0.259 3.547 41.033", "Si -3.319 6.216 41.064", "Si 3.613 2.169 41.117", "Ti 5.141 3.977 42.354", "Ti 1.297 1.763 42.362", "Ti 0.325 4.500 43.645", "Ti 3.242 6.192 43.642", "Ti 4.179 1.201 43.654", "Si -1.043 2.141 43.646", "Si -1.725 6.196 43.679", "Si 2.815 3.572 43.682", "Si 1.278 6.099 39.729", "Ti 3.425 6.341 38.553", "Ti 4.048 1.268 38.544", "Ti 1.293 1.748 44.930", "Ti 5.152 3.966 44.923", "Ti 6.123 1.208 46.183", "Ti -0.643 6.193 46.192", "Ti 2.271 4.511 46.185", "Si -0.207 3.588 46.186", "Si -3.386 6.192 46.185", "Si 3.645 2.132 46.187", "Ti 5.150 3.969 47.450", "Ti 1.301 1.746 49.962", "Ti 1.300 1.747 47.450", "Ti 5.148 3.968 49.965", "Ti 0.331 4.515 48.718", "Ti 3.240 6.194 48.719", "Ti 4.180 1.204 48.721", "Ti 6.120 1.204 51.234", "Ti -0.637 6.191 51.234", "Ti 2.268 4.513 51.234", "Si -1.043 2.136 48.707", "Si -1.713 6.192 48.710", "Si 2.807 3.585 48.707", "Si -0.207 3.579 51.260", "Si -3.384 6.192 51.260", "Si 3.643 2.134 51.262", "Ti 5.151 3.969 52.498", "Ti 1.302 1.746 52.498", "Ti 0.330 4.508 53.761", "Ti 3.246 6.192 53.761", "Ti 4.179 1.207 53.761", "Si -1.043 2.130 53.761", "Si -1.708 6.192 53.761", "Si 2.806 3.586 53.761"], "doped": ["Si -1.913 3.333 7.915", "Si 0.012 4.444 8.674", "Si 0.012 4.446 11.029", "Si 1.936 5.557 11.817", "Si 1.935 5.559 14.174", "Si -3.840 6.671 14.960", "Si -3.840 6.673 17.317", "Si -3.838 6.667 7.916", "Si 1.937 1.110 8.675", "Si 1.937 1.112 11.030", "Si 3.861 2.224 11.818", "Si 3.860 2.225 14.176", "Si -1.914 3.337 14.961", "Si -1.915 3.339 17.319", "Si 1.937 3.333 7.915", "Si 3.862 4.444 8.675", "Si 3.861 4.446 11.030", "Si -1.913 5.557 11.817", "Si -1.914 5.559 14.174", "Si 0.010 6.671 14.962", "Si 0.009 6.672 17.320", "Si 0.012 6.667 7.915", "Si 5.786 1.110 8.675", "Si 5.786 1.112 11.030", "Si 0.011 2.224 11.817", "Si 0.010 2.225 14.174", "Si 1.934 3.337 14.961", "Si 1.933 3.339 17.319", "H -1.914 3.333 6.420", "H -3.838 6.666 6.421", "H 1.938 3.333 6.420", "H 3.862 0.000 6.420", "Si 1.933 1.117 18.105", "Si 1.932 1.119 20.463", "Si 3.858 2.230 21.245", "Si 3.857 2.231 23.601", "Si -1.923 3.345 24.394", "Si -1.926 3.347 26.752", "Si 0.007 4.453 27.518", "Si 0.006 4.448 29.869", "Si 1.906 5.577 30.679", "Si 0.009 4.450 18.108", "Si 0.008 4.452 20.468", "Si 1.934 5.565 21.250", "Si 1.935 5.567 23.608", "Si -3.843 6.677 24.408", "Si -3.843 6.679 26.771", "Si 1.939 1.129 27.540", "Si 1.947 1.135 29.899", "Si 3.860 2.235 30.749", "Si 5.784 1.117 18.105", "Si 5.784 1.118 20.462", "Si 0.007 2.229 21.255", "Si 0.006 2.231 23.615", "Si 1.935 3.344 24.390", "Si 1.937 3.346 26.745", "Si 3.851 4.454 27.561", "Si 3.848 4.454 29.929", "Si -1.905 5.573 30.651", "Si 3.858 4.451 18.104", "Si 3.858 4.452 20.461", "Si -1.919 5.565 21.250", "Si -1.921 5.567 23.608", "Si 0.006 6.677 24.388", "Si 0.005 6.678 26.743", "Si 5.771 1.126 27.538", "Si 5.763 1.129 29.894", "Si 0.001 2.226 30.656", "Si 1.874 5.576 33.038", "Si 3.868 6.646 33.685", "Si 3.863 6.505 36.003", "Si 1.707 1.197 37.101", "Si 3.873 2.259 33.134", "Si -1.870 3.385 33.870", "Si -1.601 3.436 36.251", "Si -0.185 6.512 36.341", "Si -1.868 5.563 32.995", "Si 3.830 0.031 33.940", "Si 5.790 1.092 36.640", "Si -0.005 2.241 33.005", "Si 1.896 3.359 33.808", "Si 1.823 3.369 36.162", "Si 3.950 4.214 36.884", "Ti 1.323 1.754 39.664", "Ti 5.009 3.956 39.657", "Ti 0.169 4.488 38.006", "Ti 6.145 1.226 41.132", "Ti -0.644 6.201 41.251", "Ti 2.329 4.504 41.287", "Si -1.058 2.243 38.717", "Si -1.692 6.107 38.912", "Si 2.573 3.812 38.792", "Si -0.247 3.526 41.089", "Si -3.305 6.221 41.051", "Si 3.626 2.164 41.128", "Ti 5.144 3.986 42.354", "Ti 1.319 1.751 42.361", "Ti 0.336 4.499 43.660", "Ti 3.249 6.193 43.635", "Ti 4.192 1.195 43.651", "Si -1.031 2.143 43.616", "Si -1.713 6.193 43.684", "Si 2.823 3.566 43.687", "Si 1.289 6.065 39.687", "Ti 3.446 6.375 38.531", "Ti 4.067 1.269 38.558", "Ti 1.295 1.746 44.931", "Ti 5.165 3.961 44.921", "Ti 6.131 1.205 46.175", "Ti -0.635 6.190 46.192", "Ti 2.276 4.508 46.186", "Si -0.200 3.585 46.195", "Si -3.381 6.188 46.180", "Si 3.652 2.128 46.181", "Ti 5.153 3.966 47.448", "Ti 1.303 1.743 49.962", "Ti 1.307 1.743 47.450", "Ti 5.152 3.966 49.965", "Ti 0.335 4.510 48.722", "Ti 3.244 6.192 48.717", "Ti 4.185 1.201 48.719", "Ti 6.123 1.203 51.232", "Ti -0.635 6.190 51.235", "Ti 2.270 4.512 51.233", "Si -1.039 2.134 48.703", "Si -1.708 6.188 48.710", "Si 2.811 3.582 48.708", "Si -0.205 3.578 51.261", "Si -3.382 6.191 51.259", "Si 3.645 2.133 51.260", "Ti 5.151 3.969 52.498", "Ti 1.302 1.746 52.498", "Ti 0.330 4.508 53.761", "Ti 3.246 6.192 53.761", "Ti 4.179 1.207 53.761", "Si -1.043 2.130 53.761", "Si -1.708 6.192 53.761", "Si 2.806 3.586 53.761", "H 0.895 4.814 36.335"]}, "notes_on_the_results": {"warnings": ["In r²SCAN H lies lower inside Ti₅Si₃ than on any site that was found at the interface."]}, "run_times": ["r²SCAN relaxation in our DFT code, 32 runs (138 to 139 atoms): 191 to 1,169 s each on 16 vCPUs (AMD EPYC, Intel Xeon).", "search of the dopant's sites with the learned potential PET-MAD (138 atoms): 467 s on 16 vCPUs (Intel Xeon).", "r²SCAN single point in our DFT code, 21 runs (2 to 139 atoms): 3 to 494 s each on 16 vCPUs (AMD EPYC).", "HSE06 single point in our DFT code, 8 runs (138 to 139 atoms): 256 to 531 s each on 32 vCPUs (AMD EPYC).", "r²SCAN relaxation in our DFT code, 4 runs (552 to 553 atoms): 1,000 to 1,844 s each on 60 vCPUs (Intel Xeon).", "r²SCAN single point in our DFT code, 4 runs (552 to 553 atoms): 591 to 1,689 s each on 60 vCPUs (Intel Xeon).", "run in our DFT code that needed a larger machine (553 atoms): 1,046 s on 60 vCPUs (Intel Xeon).", "r²SCAN band edges of a bulk crystal in our DFT code, 2 runs (2 atoms): 5 s each on 16 vCPUs (AMD EPYC).", "HSE06 band edges of a bulk crystal in our DFT code (2 atoms): 7 s on 16 vCPUs (AMD EPYC)."]}